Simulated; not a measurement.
{"formula": "NaNb3Te4O16", "space_group": "P2_1/m", "property": "band gap under pressure", "method": {"name": "r²SCAN, from cells of slightly less and more volume with the shape and atoms relaxed, at 0 K", "program": "dft", "known_error": "In our tests of r²SCAN on nine mostly stiff crystals without moments, the gap's dE/d ln V was on average 1.0 eV from the measured one and its dE/dP 7 meV per GPa, though a soft crystal's error per GPa can be many times that."}, "notes": ["The slopes leave out spin–orbit coupling, which can change them.", "The remaining notes are on the crystal's structure and ground state.", "The gap in r²SCAN is typically 20 to 30% too narrow, by our tests."], "caution": "Some of these results are doubtful; see the notes after them.", "values": {"gap_slope_with_pressure_meV_per_GPa": -36.6, "gap_slope_with_log_volume_eV": 1.98, "least_direct_gap_slope_with_log_volume_eV": 1.73, "hydrostatic_bulk_modulus_GPa": 54.0}, "structure": {"cell": {"a": 6.635, "b": 7.46, "c": 14.161, "beta": 102.9}, "sites": [["Na", "2a", 0, 0, 0], ["Nb", "2d", 0.5, 0, 0.5], ["Nb", "4f", 0.424, 0.0003, 0.2253], ["Te", "2e", 0.014, 0.25, 0.5025], ["Te", "2e", 0.0706, 0.25, 0.7883], ["Te", "2e", 0.5578, 0.25, 0.0011], ["Te", "2e", 0.9078, 0.25, 0.2253], ["O", "2e", 0.1932, 0.25, 0.9183], ["O", "2e", 0.357, 0.25, 0.1883], ["O", "2e", 0.4901, 0.25, 0.7607], ["O", "2e", 0.5787, 0.25, 0.5201], ["O", "2e", 0.8534, 0.25, 0.0793], ["O", "2e", 0.8761, 0.25, 0.3758], ["O", "4f", 0.1221, 0.5616, 0.2028], ["O", "4f", 0.2025, 0.0601, 0.4928], ["O", "4f", 0.2804, 0.5549, 0.7824], ["O", "4f", 0.3752, 0.5589, 0.0731], ["O", "4f", 0.4533, 0.0338, 0.3574]], "relaxed_in": "r²SCAN", "starting_structure": "a measured one from the Crystallography Open Database"}, "ground_state": {"method": "r²SCAN", "program": "dft", "energy_above_hull_meV_per_atom": 0, "band_gap_eV": 2.44, "band_gap_with_spin_orbit_eV": 2.43, "magnetic_order": "none"}, "notes_on_the_results": {"notes": ["With 2% less and more volume (steps of 0.02 in ln V), and the shape and atoms relaxed, the pressure changes by +1.17 and −0.99 GPa, which is a bulk modulus of 54.0 GPa. Each 1% of volume changes a by 0.38%, b by 0.19% and c by 0.33%, and the angles too.", "The r²SCAN gap changes by −38 meV when squeezed and by +41 meV when stretched, so dE/d ln V is 1.98 eV and dE/dP is −36.6 meV per GPa.", "The least direct gap changes by −31 meV when squeezed and by +38 meV when stretched, so its dE/d ln V is 1.73 eV and its dE/dP is −32.0 meV per GPa.", "Its elastic constants didn't settle whether the structure is mechanically stable, and these results are for it with its symmetry kept."]}, "run_times": {"this_property": ["r²SCAN relaxation in a fixed cell, 9 runs (48 atoms, 60 k-points): from 55 s (8 steps) to 3.2 min (9 steps) on 16 vCPUs, summing to 18 min.", "r²SCAN single point with band energies, 3 runs (48 atoms, 16 k-points): from 31 s (bands at 37 k-points) to 40 s (bands at 39 k-points) on 16 vCPUs (Intel Xeon), summing to 1.8 min.", "Together these used 5.3 vCPU-hours."]}}